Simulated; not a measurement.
{"defect": "one of the stack's own As–As bonds", "passivant": "H", "place": "1.2 Å into the In₀.₅Ga₀.₅As from interface 2, the lower As-terminated (001) face of In₀.₅Ga₀.₅As under Al₂O₃", "stack": "Al₂O₃ on As-terminated In₀.₅Ga₀.₅As(001)", "series": ["the passivants of one bond (at As7–As8, one of the stack's own As–As bonds) in a stack of Al₂O₃ on As-terminated In₀.₅Ga₀.₅As(001), by the passivant"], "model": "The clean cell has 247 atoms and is 11.8 × 11.7 Å in the plane. It repeats 20 Å of In₀.₅Ga₀.₅As and 12 Å of amorphous Al₂O₃, with no vacuum. The cell is a periodic stack of 20 Å of In₀.₅Ga₀.₅As(001), at its own r²SCAN lattice in the plane, and 12 Å of amorphous Al₂O₃, of about 3.2 g/cm³. The alloy is ordered, with In and Ga in alternate planes that are normal to the interface. The channel's two faces have 13 As–Al and 4 As–H bonds, and 4 As–As between their own atoms. The film has just enough oxygen to close every shell. The learned potentials NEP89 and PET-MAD melted the film and cooled it over about 110 ps, with restraints that kept the faces' chosen bonds, the layers and a small dipole, and kept it from crystallising. It was chosen from several such quenches for a clean gap and a weak field in the channel, in r²SCAN. r²SCAN made and undid 12 defects in it, to let it settle, and relaxed its atoms and its period. A real interface has many local structures, and this is only one model. Its faces' As was allowed to bond to the film's metal but not to O, which sets a large dipole. Seven As atoms there are threefold. In HSE06 the film's bands, and probably its defects' levels with them, lie 1.7 eV lower against the channel than on a cation-terminated (001) face, and the barrier for electrons is 1.1 eV in place of 2.8. Measured barriers are nearer the latter.", "method": "Plane-wave PAW DFT in our DFT code, with waves that fade out about a cutoff of 510 eV and end at 561, the one k-point (¼, ¼, ¼) and 0.01 eV of Gaussian smearing. The meta-GGA r²SCAN and the screened hybrid HSE06 each relaxed all the atoms, at a fixed lattice. The learned potential PET-MAD, which knows no charge, relaxed 40 starts of the bare defect and 46 with the passivant, and proposed their forms. Rough neutral single points, and then the relaxed states' orbitals, suggested which charges could be stable with the Fermi level between about -1.6 and 1.9 eV on HSE06's scale below. No charge past ±4 was tried, nor past ±2 in a cell that differs from the clean one only by an O atom or an added H. r²SCAN relaxed the likeliest forms, and any that were built by rule, with the charge +2, +1, 0, −1 or −2 when bare and +2, +1, 0 or −1 with the passivant. In each charge that the bare defect or the passivated one held, it also relaxed any new form among the lowest two that another learned potential found from those forms and 32 or more distortions. For the bare and the passivated defect that search had two rounds, whose starts and forms are counted together, repeats included. The second had more and other distortions, and handed up to twice as many forms to r²SCAN. HSE06 relaxed the lowest of them, and further starts. Each charge's lowest state was then solved again with a free spin and a search for lower electronic states. A charge counts only if it stays at the defect, and its periodic images are removed by this study's own solution of Komsa and Pasquarello's model for layered dielectrics. The single points are only of the charges that HSE06 holds. So small a cell can't show a shallow level. A layer's band edges are calculated apart, in the same functional on a k-mesh, and lined up by the potential at its inner atoms. They are the bulk material's, and lack a thin layer's confinement, though a monolayer's are those of the lone sheet. A crystal's have r²SCAN's shift from spin–orbit coupling, which nothing else has, and a glass's lie in the tails of its bands. No energy has vibrations or temperature.", "known_errors": "Against 10 measured activation energies of H₂'s reaction with dangling bonds and of the H's loss, with zero-point terms, HSE06 was 0.35 eV off on average (16% of their size). That missed our marks, but beat predicting no change between like cases. The others' mean misses were: HISS 0.36 eV (17%), r²SCAN 0.39 eV (18%). At the Si and Ge of a channel, its barriers counted from H₂ in the gas were on average 0.33 eV too low (21%), and its energies to free an H atom 0.48 eV too high (18%). Some of the measured barriers count from H₂ dissolved in the oxide, which could move that first error by 0.1 eV (6%) either way. Those are all in Si, SiGe, SiC or SiO₂, and no other material's, passivant's or step's energy was checked. r²SCAN's anharmonic X–H stretches were on average 2.6% from 12 measured ones, some of them on free surfaces. That failed our check, as it did no better between like cases than predicting no change. Against 10 measured levels of dangling bonds at Si and SiC under SiO₂, HSE06 was 0.58 eV off on average (28% of the gap). That failed our check, as it did no better between like cases than predicting no change. On Si its +1/0 levels were on average 0.31 eV too low (28%), and its 0/−1 levels 0.13 eV too high (12%). On SiC those of a C adatom over a second-layer C, which may not be the measured centre, were 2.01 eV too high (62%). Against 46 measured levels of main-group defects in bulk crystals, placed in the middle of such stacks' channels, HSE06 gave a value for 43, and was 0.13 eV off on average (7% of the gap). That missed our marks, but beat predicting no change between like cases. Against 24 measured levels of transition metals placed likewise, HSE06 was 0.18 eV off on average (13% of the gap). That passed our check. Against 9 measured levels in insulators, which are less surely assigned, HSE06 gave a value for 7, and was 0.54 eV off on average (8% of the insulator's calculated gap), mostly too low. That missed our marks, but beat predicting no change between like cases. Against 36 measured valence offsets at insulators, HSE06 was 0.73 eV off on average (36% of their size), mostly too low. That missed our marks, but beat predicting no change between like cases. HSE06's isotropic hyperfine couplings were a median of 22% from 9 measured ones. That missed our marks, but beat predicting no change between like cases. This stack's HSE06 barrier for holes from In₀.₅Ga₀.₅As into amorphous Al₂O₃, as a mean over its interfaces, is 1.17 eV (44%) over one laboratory's measurement. This stack's HSE06 barrier for electrons from the valence edge of In₀.₅Ga₀.₅As into amorphous Al₂O₃, as a mean over its interfaces, is 1.76 eV (52%) under the median of 2 laboratories' measurements. A 4×4 k-mesh moved r²SCAN's formation energies of seven defects by up to 0.03 eV (about 1%) in a stack on Si that is 12 Å wide, and a Si vacancy's by 0.18 eV (about 5%) in one of 11 Å. The search for forms had one round unless the method says two, and it can miss a lower one, above all in a glass. After one round, a harder search put some charge over 0.1 eV lower in r²SCAN in 18 of 70 random defects, by 0.55 eV on average (19% of those formation energies) and up to 1.3. After two, a third round did so in 8 of 50 others, by 0.47 eV on average (23% of those formation energies) and up to 1.0. A state with fewer than two unpaired electrons had our DFT code's light search for lower electronic states, and its standard one lowered none of 180 such states. In 139 defects, VASP's r²SCAN levels on the same structures differed by 0.02 eV on average (0.8% of the first layer's HSE06 gap). In 73 cases drawn at random, a wider search from another seed found a passivated form over 0.1 eV lower in r²SCAN for 21, by up to 3.44 eV (74% of its binding energy). In 69 cases, VASP's r²SCAN binding energy on the same structures differed by 0.03 eV on average (0.5%).", "notes": ["In HSE06's charge +2 the passivant has left the defect's own atoms, and bonds to O167.", "In HSE06's charge +1 the passivant has left the defect's own atoms, and bonds to As1.", "The lone interstitial: In HSE06's charge +1 it brings the new bond As51–H248.", "At a level outside the gap of In₀.₅Ga₀.₅As, one of the two charges would in time give its carrier to those bands. It stays at the defect here, since this thin cell's gap is wider or its own atoms hold it.", "Bare: In r²SCAN charge 0 lies 0.49 eV lower, by its relaxation alone, once the clean stack itself has rebonded, which isn't counted here.", "Bare: In HSE06 these atoms have left their sites in the clean stack, by up to 1.9 Å: in charge +1, As8. The energies and levels of such a charge include that rearrangement.", "With the passivant: In HSE06 these atoms have left their sites in the clean stack, by up to 1.9 Å: in charge +2, 0 and −1, As8. The energies and levels of such a charge include that rearrangement."], "conventions": "Edges, levels and orbitals count from each functional's own valence edge of In₀.₅Ga₀.₅As, where that layer comes nearest to the bare defect, though a lone interstitial inside that layer counts from the edge at its own place. A built-in field makes that edge vary with depth, which moves any energy that changes the charge. A binding energy is what it takes to remove the passivant, and a reaction energy is negative where passivation gives energy off. An energy at an edge or at mid-gap has the Fermi level there in In₀.₅Ga₀.₅As, and each defect in its lowest held charge. Atoms keep their numbers in the clean stack, added ones follow those, and z runs across the layers. Each near atom is at its periodic image nearest the defect, so a bond may cross the cell's edge. An IAO charge is an atom's charge in our DFT code's intrinsic atomic orbitals.", "band_edges_eV": {"HSE06": {"In₀.₅Ga₀.₅As": {"valence": 0.0, "conduction": 0.52}, "amorphous Al₂O₃": {"valence": -3.58, "conduction": 1.86}}, "HISS": {"In₀.₅Ga₀.₅As": {"valence": 0.0, "conduction": 0.84}, "amorphous Al₂O₃": {"valence": -4.18, "conduction": 2.33}}, "TASK": {"In₀.₅Ga₀.₅As": {"valence": 0.0, "conduction": 0.83}, "amorphous Al₂O₃": {"valence": -3.32, "conduction": 2.8}}, "r²SCAN": {"In₀.₅Ga₀.₅As": {"valence": 0.0, "conduction": 0.19}, "amorphous Al₂O₃": {"valence": -2.95, "conduction": 1.43}}, "G₀W₀ from HSE06, in the bulk crystal, on HSE06's scale, with no like correction to the defect's levels": {"known_error": "G₀W₀'s edges aren't shown to be better than the hybrids'. It has no vertex terms or vibrations, its gap of Si is 1.41 eV, or 26% over the 1.12 measured at room temperature, and a start from r²SCAN made seven crystals' gaps 6 to 15% narrower.", "In₀.₅Ga₀.₅As": {"valence": -0.53, "conduction": 0.14}}}, "binding_energy_eV": {"against a free H atom": {"with both in charge +1": {"HSE06": 3.22, "HISS": 3.26, "r²SCAN": 3.22}, "with both in charge 0": {"HSE06": 2.02, "HISS": 2.15, "r²SCAN": 2.2}, "at the valence edge": {"HSE06": 3.0, "HISS": 3.2, "r²SCAN": 2.82}, "at mid-gap": {"HSE06": 2.74, "HISS": 2.78, "r²SCAN": 2.73}, "at the conduction edge": {"HSE06": 2.48, "HISS": 2.5, "r²SCAN": 2.63}}, "against interstitial H, as found at one place 9.1 Å into the In₀.₅Ga₀.₅As": {"at the valence edge, where HSE06 gives that the charge +1": {"HSE06": 1.35, "r²SCAN": 1.29}, "at mid-gap, where HSE06 gives that the charge +1": {"HSE06": 1.35, "r²SCAN": 1.29}, "at the conduction edge, where HSE06 gives that the charge +1": {"HSE06": 1.35, "r²SCAN": 1.29}}}, "reaction_energy_at_mid-gap_eV": {"exchanging atoms with H₂ molecules": {"HSE06": -0.48, "HISS": -0.52, "r²SCAN": -0.39}}, "effect on the gap of In₀.₅Ga₀.₅As": {"bare, it is neutral across the gap; with the passivant, it has the charge +1 across the gap, as a fixed charge or an ionised donor": ["HSE06", "r²SCAN"], "bare, it is neutral across the gap; with the passivant, it has a deep level in the gap": ["HISS", "TASK"]}, "lowest_held_charges_as_the_Fermi_level_rises_through_that_gap": {"bare": {"HSE06": ["0"], "HISS": ["0"], "TASK": ["0"], "r²SCAN": ["0"]}, "passivated": {"HSE06": ["+1"], "HISS": ["+1", "−1"], "TASK": ["+1", "−1"], "r²SCAN": ["+1"]}}, "charge_transition_levels_eV": {"bare": {"+1/0": {"HSE06": -0.22, "HISS": -0.06, "TASK": -0.44, "r²SCAN": -0.4}}, "passivated": {"+2/+1": {"HSE06": -1.48, "HISS": -1.47, "TASK": -1.98, "r²SCAN": -1.67}, "+1/0, which are never the lowest together in HSE06": {"HSE06": 0.98, "HISS": 1.04, "TASK": 0.71, "r²SCAN": 0.62}, "+1/−1": {"HSE06": 0.64, "HISS": 0.77, "TASK": 0.43, "r²SCAN": 0.36}, "0/−1, which are never the lowest together in HSE06": {"HSE06": 0.3, "HISS": 0.49, "TASK": 0.16, "r²SCAN": 0.09}}}, "agreement_of_the_functionals": {"spread_of_the_binding_energy_at_mid-gap": "0.05 eV, or 2% of HSE06's binding energy", "all_give_the_reaction_with_the_elements_one_sign": true}, "bare_at_mid-gap_in_HSE06": [{"charge": "0", "net_spin_moment_mu_B": 0, "atoms": [{"atom": "As7", "bonds_angstrom": {"As8": 2.475, "Ga16": 2.569, "Al111": 2.6, "In15": 2.836}, "bond_angles_degrees": [94.3, 98.6, 104.3, 104.7, 110.6, 138.1], "iao_charge": -0.18, "iao_charge_in_the_clean_stack": -0.18}, {"atom": "As8", "bonds_angstrom": {"H108": 1.504, "As7": 2.475, "Ga14": 2.568, "In11": 2.662}, "bond_angles_degrees": [97.5, 102.7, 106.3, 114.2, 116.5, 117.3], "iao_charge": 0.1, "iao_charge_in_the_clean_stack": 0.1}], "distances_across_the_defect_angstrom": {"As7–As8": 2.47}, "largest_move_of_a_host_atom_angstrom": {"within 5 Å": 0.01, "beyond": 0.0}, "included_correction_for_periodic_images_eV": 0.0}], "passivated_in_HSE06": [{"charge": "+2", "net_spin_moment_mu_B": 1, "atoms": [{"atom": "H248", "bonds_angstrom": {"O167": 0.968}, "iao_charge": 0.4}, {"atom": "As7", "bonds_angstrom": {"Ga16": 2.446, "Al111": 2.56, "In15": 2.76}, "bond_angles_degrees": [110.7, 112.1, 136.5], "iao_charge": -0.17, "iao_charge_in_the_clean_stack": -0.18}, {"atom": "As8", "bonds_angstrom": {"H108": 1.523, "As1": 2.486, "Ga14": 2.676, "In11": 2.732}, "bond_angles_degrees": [100.3, 102.4, 110.0, 112.7, 114.1, 116.0], "iao_charge": 0.08, "iao_charge_in_the_clean_stack": 0.1}], "distances_across_the_defect_angstrom": {"As7–As8": 4.97}, "new_bonds_angstrom": {"As1–As8": 2.49, "O167–H248": 0.97}, "broken_bonds_angstrom": {"As7–As8": 4.97}, "largest_move_of_a_host_atom_angstrom": {"within 5 Å": 1.93, "beyond": 0.25}, "hirshfeld_spins": {"As7": 0.68}, "hyperfine_couplings_MHz": [{"atom": "As7", "isotope": "As-75", "isotropic": 52.3, "principal_values": [-173.5, -167.3, 497.8]}, {"atom": "Ga16", "isotope": "Ga-69", "isotropic": -68.2, "principal_values": [-72.2, -66.9, -65.5]}, {"atom": "As24", "isotope": "As-75", "isotropic": 30.2, "principal_values": [10.9, 12.7, 67.0]}, {"atom": "Al111", "isotope": "Al-27", "isotropic": -30.3, "principal_values": [-31.7, -30.4, -28.6]}], "localised_orbitals": [{"eV": 0.08, "spin": "down", "filling": 0.0, "share_on_the_near_atoms": 0.73, "largest_shares": {"As7": 0.53}}], "included_correction_for_periodic_images_eV": 0.21}, {"charge": "+1", "net_spin_moment_mu_B": 0, "atoms": [{"atom": "H248", "bonds_angstrom": {"As1": 1.516}, "iao_charge": 0.0}, {"atom": "As7", "bonds_angstrom": {"As8": 2.469, "Ga16": 2.564, "Al111": 2.616, "In15": 2.829}, "bond_angles_degrees": [94.1, 98.4, 103.4, 104.4, 111.3, 138.7], "iao_charge": -0.16, "iao_charge_in_the_clean_stack": -0.18}, {"atom": "As8", "bonds_angstrom": {"H108": 1.506, "As7": 2.469, "Ga14": 2.567, "In11": 2.675}, "bond_angles_degrees": [97.0, 102.3, 106.5, 113.5, 116.1, 118.6], "iao_charge": 0.09, "iao_charge_in_the_clean_stack": 0.1}], "distances_across_the_defect_angstrom": {"As7–As8": 2.47}, "new_bonds_angstrom": {"As1–H248": 1.52}, "largest_move_of_a_host_atom_angstrom": {"within 5 Å": 0.49, "beyond": 0.07}, "included_correction_for_periodic_images_eV": 0.05, "near_atoms_angstrom": {"As7": [-0.32, -0.26, 0.19], "As8": [1.15, 1.69, 0.58], "Al111": [0.54, -0.66, -2.25], "H108": [1.56, 1.9, -0.86], "Ga16": [0.57, -2.06, 1.79], "In15": [-2.63, 0.7, 1.5], "O167": [0.5, 0.96, -2.94], "O176": [-1.3, -0.94, -2.91], "O227": [0.57, -2.61, -2.58], "In11": [3.26, 0.58, 1.81], "H107": [-3.17, -2.25, 0.32], "Ga14": [0.05, 3.74, 1.65], "Al142": [-1.13, -2.67, -3.0], "O241": [1.15, 3.6, -2.62], "O175": [-2.46, -3.42, -2.13], "H248": [3.64, 3.75, 0.08], "As2": [-4.27, -3.28, 0.12], "Al182": [2.72, 3.3, -3.36], "Al188": [-4.27, -2.63, -2.38], "Al115": [-2.22, -5.16, -1.66], "As1": [4.7, 4.81, 0.26]}}, {"charge": "0", "net_spin_moment_mu_B": 1, "atoms": [{"atom": "H248", "bonds_angstrom": {"As7": 1.515}, "iao_charge": -0.01}, {"atom": "As7", "bonds_angstrom": {"H248": 1.515, "Ga16": 2.48, "Al111": 2.624, "In15": 2.76}, "bond_angles_degrees": [90.5, 92.6, 97.5, 107.3, 115.4, 136.1], "iao_charge": -0.14, "iao_charge_in_the_clean_stack": -0.18}, {"atom": "As8", "bonds_angstrom": {"H108": 1.522, "Ga14": 2.471, "In11": 2.624}, "bond_angles_degrees": [94.1, 95.1, 105.5], "iao_charge": -0.18, "iao_charge_in_the_clean_stack": 0.1}, {"atom": "As1", "bonds_angstrom": {"Al130": 2.453, "Ga10": 2.462, "In9": 2.681}, "bond_angles_degrees": [108.7, 115.7, 134.3], "iao_charge": -0.17, "iao_charge_in_the_clean_stack": -0.43}], "distances_across_the_defect_angstrom": {"As7–As8": 4.4}, "new_bonds_angstrom": {"As7–H248": 1.51}, "broken_bonds_angstrom": {"As7–As8": 4.4}, "largest_move_of_a_host_atom_angstrom": {"within 5 Å": 1.41, "beyond": 0.16}, "hirshfeld_spins": {"As1": 0.66}, "hyperfine_couplings_MHz": [{"atom": "As1", "isotope": "As-75", "isotropic": 113.8, "principal_values": [-114.0, -107.9, 563.3]}, {"atom": "As8", "isotope": "As-75", "isotropic": 399.2, "principal_values": [377.4, 387.7, 432.6]}, {"atom": "As18", "isotope": "As-75", "isotropic": 64.2, "principal_values": [53.9, 55.5, 83.0]}, {"atom": "Ga10", "isotope": "Ga-69", "isotropic": -56.9, "principal_values": [-60.7, -55.9, -54.2]}], "localised_orbitals": [{"eV": 0.71, "spin": "down", "filling": 0.0, "share_on_the_near_atoms": 0.69, "largest_shares": {"As1": 0.56}}], "included_correction_for_periodic_images_eV": 0.0}, {"charge": "−1", "net_spin_moment_mu_B": 0, "atoms": [{"atom": "H248", "bonds_angstrom": {"As7": 1.516}, "iao_charge": -0.01}, {"atom": "As7", "bonds_angstrom": {"H248": 1.516, "Ga16": 2.484, "Al111": 2.615, "In15": 2.766}, "bond_angles_degrees": [91.4, 92.7, 97.3, 107.9, 115.4, 135.2], "iao_charge": -0.14, "iao_charge_in_the_clean_stack": -0.18}, {"atom": "As8", "bonds_angstrom": {"H108": 1.523, "Ga14": 2.477, "In11": 2.626}, "bond_angles_degrees": [90.9, 92.3, 103.3], "iao_charge": -0.17, "iao_charge_in_the_clean_stack": 0.1}], "distances_across_the_defect_angstrom": {"As7–As8": 4.26}, "new_bonds_angstrom": {"As7–H248": 1.52}, "broken_bonds_angstrom": {"As7–As8": 4.26}, "largest_move_of_a_host_atom_angstrom": {"within 5 Å": 1.37, "beyond": 0.21}, "included_correction_for_periodic_images_eV": 0.05}], "hydrogen's_vibrations_in_r²SCAN": {"charge": "+1", "stretches_with_only_that_bond's_atoms_moving_per_cm": [{"bond": "As1–H248", "length_angstrom": 1.516, "with_H": {"harmonic": 2157, "anharmonic_fundamental": 2079}, "with_D": {"harmonic": 1536, "anharmonic_fundamental": 1496}}], "harmonic_modes_of_its_H_with_all_other_atoms_held_per_cm": [536, 599, 2144], "their_zero_point_energy_eV": {"H": 0.203, "D": 0.144}}, "higher_forms_with_the_passivant": {"charge +2": {"HSE06": [{"eV_higher": 0.26, "net_spin_moment_mu_B": 1, "new_bonds_angstrom": {"As1–As8": 2.48, "O110–Al122": 2.07, "Al118–O183": 2.08, "O227–H248": 1.01}, "broken_bonds_angstrom": {"As7–As8": 4.78, "Al111–O227": 2.84, "Al147–O205": 2.8}}], "r²SCAN": [{"eV_higher": 0.18, "net_spin_moment_mu_B": 1, "new_bonds_angstrom": {"As1–As8": 2.49, "O110–Al122": 2.06, "Al118–O183": 2.08, "O227–H248": 1.03}, "broken_bonds_angstrom": {"As7–As8": 4.77, "Al111–O227": 2.85, "Al147–O205": 2.84}}, {"eV_higher": 2.05, "net_spin_moment_mu_B": 1, "new_bonds_angstrom": {"As1–As8": 2.49, "O241–H248": 0.98}, "broken_bonds_angstrom": {"As7–As8": 4.98}}]}, "charge +1": {"HSE06": [{"eV_higher": 0.16, "net_spin_moment_mu_B": 0, "new_bonds_angstrom": {"As1–As8": 2.48, "As7–H248": 1.52}, "broken_bonds_angstrom": {"As7–As8": 4.66}}], "r²SCAN": [{"eV_higher": 0.15, "net_spin_moment_mu_B": 0, "new_bonds_angstrom": {"As1–As8": 2.5, "As7–H248": 1.52}, "broken_bonds_angstrom": {"As7–As8": 4.67}}, {"eV_higher": 0.28, "net_spin_moment_mu_B": 0, "new_bonds_angstrom": {"As1–As8": 2.47, "As7–H248": 1.51}, "broken_bonds_angstrom": {"As7–As8": 4.82, "As8–Ga14": 3.93}}, {"eV_higher": 0.48, "net_spin_moment_mu_B": 0, "new_bonds_angstrom": {"As6–H248": 1.5, "Al118–O183": 2.05, "O167–Al173": 2.17}}, {"eV_higher": 0.56, "net_spin_moment_mu_B": 0, "new_bonds_angstrom": {"As1–As8": 2.5, "As7–H248": 1.52, "Al111–O209": 2.02}, "broken_bonds_angstrom": {"As7–As8": 5.27, "As7–Al111": 3.54, "Al155–O164": 2.45}}, {"eV_higher": 1.21, "net_spin_moment_mu_B": 0, "new_bonds_angstrom": {"O167–H248": 0.99}}, {"eV_higher": 1.24, "net_spin_moment_mu_B": 0, "new_bonds_angstrom": {"As1–As8": 2.49, "As6–Al118": 2.77, "O167–H248": 0.98}, "broken_bonds_angstrom": {"As7–As8": 5.36}}, {"eV_higher": 1.36, "net_spin_moment_mu_B": 0, "new_bonds_angstrom": {"O167–H248": 1.03}, "broken_bonds_angstrom": {"Al111–O176": 2.75}}, {"eV_higher": 2.21, "net_spin_moment_mu_B": 0, "new_bonds_angstrom": {"O241–H248": 0.99}}]}, "charge 0": {"r²SCAN": [{"eV_higher": 0.05, "net_spin_moment_mu_B": 1, "new_bonds_angstrom": {"As7–H248": 1.51}, "broken_bonds_angstrom": {"As7–As8": 4.4}}, {"eV_higher": 0.43, "net_spin_moment_mu_B": 1, "new_bonds_angstrom": {"As7–H248": 1.52, "Al111–O209": 2.06, "O206–Al234": 2.21}, "broken_bonds_angstrom": {"As7–As8": 4.84, "As7–Al111": 3.62}}, {"eV_higher": 0.64, "net_spin_moment_mu_B": 1, "new_bonds_angstrom": {"As8–H248": 1.52}, "broken_bonds_angstrom": {"As7–As8": 4.39}}]}, "charge −1": {"r²SCAN": [{"eV_higher": 0.08, "net_spin_moment_mu_B": 0, "new_bonds_angstrom": {"As7–H248": 1.52}, "broken_bonds_angstrom": {"As7–As8": 3.61}}, {"eV_higher": 0.12, "net_spin_moment_mu_B": 0, "new_bonds_angstrom": {"As7–H248": 1.51}, "broken_bonds_angstrom": {"As7–As8": 4.35}}, {"eV_higher": 0.52, "net_spin_moment_mu_B": 0, "new_bonds_angstrom": {"As6–Al118": 2.76, "As8–H248": 1.49}, "broken_bonds_angstrom": {"As7–As8": 4.25}}]}}, "run_times": ["r²SCAN relaxation in our DFT code, 34 runs (247 to 248 atoms): 94 to 1,210 s each on 16 vCPUs (AMD EPYC, AMD EPYC 9755, Intel Xeon, Intel Xeon 6975P-C).", "search of the defect's forms with the learned potential PET-MAD, 6 runs (247 to 248 atoms): 143 to 536 s each on 16 vCPUs (AMD EPYC, Intel Xeon).", "r²SCAN single point with a search for lower states in our DFT code, 6 runs (247 to 248 atoms): 107 to 528 s each on 32 vCPUs (AMD EPYC, AMD EPYC 9755, Intel Xeon).", "r²SCAN rough single points on the proposed forms in our DFT code, 18 runs (247 to 248 atoms): 49 to 636 s each on 16 vCPUs (AMD EPYC, AMD EPYC 9755, Intel Xeon, Intel Xeon 6975P-C).", "relaxations with a learned potential, and not DFT, 17 runs (247 to 248 atoms): 4 to 15 s each on one shared H100.", "r²SCAN relaxation in our DFT code, 40 runs (247 to 248 atoms): 14 to 34 s each on one H100.", "HSE06 relaxation in our DFT code, 5 runs (247 to 248 atoms): 231 to 503 s each on 32 vCPUs (AMD EPYC).", "HSE06 single point with a search for lower states in our DFT code, 4 runs (247 to 248 atoms): 51 to 55 s each on one H200.", "HSE06 relaxation in our DFT code, 10 runs (247 to 248 atoms): 21 to 53 s each on one H100.", "HSE06 single point with a search for lower states in our DFT code, 7 runs (247 to 248 atoms): 53 to 100 s each on one H100.", "HISS single point with a search for lower states in our DFT code, 6 runs (247 to 248 atoms): 67 to 105 s each on one H100.", "HISS single point with a search for lower states in our DFT code (247 atoms): 81 s on one H200.", "TASK single point with a search for lower states in our DFT code, 6 runs (247 to 248 atoms): 15 to 22 s each on one H100.", "TASK single point with a search for lower states in our DFT code (247 atoms): 102 s on 32 vCPUs (AMD EPYC).", "r²SCAN single point with a search for lower states in our DFT code, 5 runs (248 atoms): 15 to 20 s each on one H100.", "r²SCAN displacements of hydrogen in our DFT code (248 atoms): 1,083 s on 16 vCPUs (AMD EPYC 9755)."]}